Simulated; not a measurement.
{"formula": "RbKMg2H6", "space_group": "P4/mmm", "property": "electric field gradients and quadrupole couplings", "method": {"name": "r²SCAN", "program": "dft", "known_error": "In our tests on 74 crystals, 83 quadrupole couplings of various elements lay typically 10% from the measured ones, and within 25% four times in five, though small ones can be far off."}, "notes": ["The gradients are for atoms at rest. Vzz is the tensor's principal value of largest size. A coupling is the size of eQVzz/h, for the isotope's tabulated quadrupole moment Q (Stone, IAEA, INDC(NDS)-0833, 2021). A site's number counts its element's sites in the structure's order.", "Our tests had no ²H.", "The remaining notes are on the crystal's structure and ground state.", "The gap in r²SCAN is typically 20 to 30% too narrow, by our tests."], "structure": {"cell": {"a": 4.046, "c": 8.093}, "sites": [["Rb", "1a", 0, 0, 0], ["K", "1b", 0, 0, 0.5], ["Mg", "2h", 0.5, 0.5, 0.2551], ["H", "1c", 0.5, 0.5, 0], ["H", "1d", 0.5, 0.5, 0.5], ["H", "4i", 0, 0.5, 0.2564]], "relaxed_in": "r²SCAN", "starting_structure": "a calculated one, made by putting other elements into a structure from the Materials Project or the Crystallography Open Database and relaxing it with the learned potential PET-OMat"}, "values": {"sites": {"Rb": {"Vzz_1e21_V_per_m2": -0.078, "asymmetry": 0.0, "isotope": "87Rb", "quadrupole_coupling_size_MHz": 0.252, "highest_NQR_line_MHz": 0.126}, "K": {"Vzz_1e21_V_per_m2": 0.031, "asymmetry": 0.0, "isotope": "39K", "quadrupole_coupling_size_MHz": 0.045, "highest_NQR_line_MHz": 0.023}, "Mg": {"Vzz_1e21_V_per_m2": -0.011, "asymmetry": 0.0, "Vzz_axis": "along c (towards a neighbouring H)", "isotope": "25Mg", "quadrupole_coupling_size_MHz": 0.055, "highest_NQR_line_MHz": 0.016}, "H1": {"Vzz_1e21_V_per_m2": 0.4, "asymmetry": 0.0, "isotope": "2H", "quadrupole_coupling_size_MHz": 0.027, "highest_NQR_line_MHz": 0.02}, "H2": {"Vzz_1e21_V_per_m2": 0.56, "asymmetry": 0.0, "isotope": "2H", "quadrupole_coupling_size_MHz": 0.039, "highest_NQR_line_MHz": 0.029}, "H3": {"Vzz_1e21_V_per_m2": 0.48, "asymmetry": 0.0, "isotope": "2H", "quadrupole_coupling_size_MHz": 0.033, "highest_NQR_line_MHz": 0.025}}}, "ground_state": {"method": "r²SCAN", "program": "dft", "energy_above_hull_meV_per_atom": 5, "magnetic_order": "none"}, "run_times": {"this_property": ["r²SCAN single point with electric field gradients (10 atoms, 294 k-points): 10 s on 4 vCPUs (Intel Xeon)."]}}